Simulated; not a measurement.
{"formula": "C10H9N3O3", "space_group": "P-1", "property": "electric field gradients and quadrupole couplings", "method": {"name": "r²SCAN+rVV10", "program": "dft", "known_error": "In our tests on 74 crystals, 83 quadrupole couplings of various elements lay typically 10% from the measured ones, and within 25% four times in five, though small ones can be far off."}, "notes": ["The gradients are for atoms at rest. Vzz is the tensor's principal value of largest size. A coupling is the size of eQVzz/h, for the isotope's tabulated quadrupole moment Q (Stone, IAEA, INDC(NDS)-0833, 2021). A site's number counts its element's sites in the structure's order.", "Our tests had no ²H, and no ¹⁴N in a molecule. Where water or a CH₃, NH₃ or NH₄ group turns, a measured coupling is an average, and can be far smaller.", "The remaining notes are on the crystal's structure and ground state.", "In a crystal of molecules, the gap in r²SCAN+rVV10 was typically 35 to 45% narrower than by G₀W₀ in our tests."], "caution": "Some of these results are doubtful; see the notes after them.", "values": {"sites": {"C1": {"Vzz_1e21_V_per_m2": 3.71, "asymmetry": 0.82}, "C2": {"Vzz_1e21_V_per_m2": 1.93, "asymmetry": 0.77}, "C3": {"Vzz_1e21_V_per_m2": -3.38, "asymmetry": 0.11}, "C4": {"Vzz_1e21_V_per_m2": -1.93, "asymmetry": 0.47}, "C5": {"Vzz_1e21_V_per_m2": 2.58, "asymmetry": 0.35}, "C6": {"Vzz_1e21_V_per_m2": 3.53, "asymmetry": 0.12}, "C7": {"Vzz_1e21_V_per_m2": 3.62, "asymmetry": 0.11}, "C8": {"Vzz_1e21_V_per_m2": 2.43, "asymmetry": 0.34}, "C9": {"Vzz_1e21_V_per_m2": -2.96, "asymmetry": 0.02}, "C10": {"Vzz_1e21_V_per_m2": 3.39, "asymmetry": 0.45}, "H1": {"Vzz_1e21_V_per_m2": 2.14, "asymmetry": 0.18, "isotope": "2H", "quadrupole_coupling_size_MHz": 0.148, "highest_NQR_line_MHz": 0.118}, "H2": {"Vzz_1e21_V_per_m2": 3.05, "asymmetry": 0.16, "isotope": "2H", "quadrupole_coupling_size_MHz": 0.21, "highest_NQR_line_MHz": 0.166}, "H3": {"Vzz_1e21_V_per_m2": 2.64, "asymmetry": 0.07, "isotope": "2H", "quadrupole_coupling_size_MHz": 0.182, "highest_NQR_line_MHz": 0.14}, "H4": {"Vzz_1e21_V_per_m2": 2.82, "asymmetry": 0.05, "isotope": "2H", "quadrupole_coupling_size_MHz": 0.195, "highest_NQR_line_MHz": 0.149}, "H5": {"Vzz_1e21_V_per_m2": 2.81, "asymmetry": 0.05, "isotope": "2H", "quadrupole_coupling_size_MHz": 0.194, "highest_NQR_line_MHz": 0.148}, "H6": {"Vzz_1e21_V_per_m2": 2.8, "asymmetry": 0.04, "isotope": "2H", "quadrupole_coupling_size_MHz": 0.194, "highest_NQR_line_MHz": 0.147}, "H7": {"Vzz_1e21_V_per_m2": 2.83, "asymmetry": 0.08, "isotope": "2H", "quadrupole_coupling_size_MHz": 0.196, "highest_NQR_line_MHz": 0.151}, "H8": {"Vzz_1e21_V_per_m2": 2.63, "asymmetry": 0.1, "isotope": "2H", "quadrupole_coupling_size_MHz": 0.182, "highest_NQR_line_MHz": 0.141}, "H9": {"Vzz_1e21_V_per_m2": 2.6, "asymmetry": 0.06, "isotope": "2H", "quadrupole_coupling_size_MHz": 0.18, "highest_NQR_line_MHz": 0.137}, "O1": {"Vzz_1e21_V_per_m2": -12.8, "asymmetry": 0.45, "isotope": "17O", "quadrupole_coupling_size_MHz": 7.91, "highest_NQR_line_MHz": 2.29}, "O2": {"Vzz_1e21_V_per_m2": 12.3, "asymmetry": 0.15, "isotope": "17O", "quadrupole_coupling_size_MHz": 7.64, "highest_NQR_line_MHz": 2.28}, "O3": {"Vzz_1e21_V_per_m2": 16.2, "asymmetry": 0.94, "isotope": "17O", "quadrupole_coupling_size_MHz": 10.0, "highest_NQR_line_MHz": 2.68}, "N1": {"Vzz_1e21_V_per_m2": -4.92, "asymmetry": 0.58, "Vzz_axis": "at 90° to its shortest bond (to N)", "isotope": "14N", "quadrupole_coupling_size_MHz": 2.43, "highest_NQR_line_MHz": 2.18}, "N2": {"Vzz_1e21_V_per_m2": -8.54, "asymmetry": 0.28, "Vzz_axis": "at 67° to its shortest bond (to N)", "isotope": "14N", "quadrupole_coupling_size_MHz": 4.22, "highest_NQR_line_MHz": 3.46}, "N3": {"Vzz_1e21_V_per_m2": -8.34, "asymmetry": 0.96, "Vzz_axis": "at 45° to its shortest bond (to N)", "isotope": "14N", "quadrupole_coupling_size_MHz": 4.12, "highest_NQR_line_MHz": 4.08}}}, "structure": {"cell": {"a": 5.383, "b": 6.499, "c": 13.021, "alpha": 90.7, "beta": 84.45, "gamma": 76.42}, "sites": [["C", "2i", 0.0063, 0.242, 0.4227], ["C", "2i", 0.0133, 0.4372, 0.3674], ["C", "2i", 0.0348, 0.7967, 0.2581], ["C", "2i", 0.166, 0.2039, 0.0984], ["C", "2i", 0.192, 0.2115, 0.6823], ["C", "2i", 0.2015, 0.3922, 0.6282], ["C", "2i", 0.2408, 0.4504, 0.3097], ["C", "2i", 0.2518, 0.6293, 0.2548], ["C", "2i", 0.256, 0.0143, 0.1425], ["C", "2i", 0.3062, 0.3276, 0.0286], ["H", "2i", 0.2032, 0.8967, 0.4881], ["H", "2i", 0.2074, 0.4617, 0.9], ["H", "2i", 0.2582, 0.493, 0.0569], ["H", "2i", 0.3577, 0.0786, 0.6782], ["H", "2i", 0.3763, 0.4005, 0.5815], ["H", "2i", 0.4087, 0.3195, 0.3073], ["H", "2i", 0.4283, 0.637, 0.2093], ["H", "2i", 0.4461, 0.9105, 0.1377], ["H", "2i", 0.5129, 0.2642, 0.0313], ["O", "2i", 0.1984, 0.0932, 0.4211], ["O", "2i", 0.2169, 0.7613, 0.5278], ["O", "2i", 0.2393, 0.3165, 0.9258], ["N", "2i", 0.048, 0.9757, 0.1993], ["N", "2i", 0.0892, 0.7295, 0.8696], ["N", "2i", 0.162, 0.8662, 0.8087]], "relaxed_in": "r²SCAN+rVV10", "starting_structure": "a measured one from the Crystallography Open Database"}, "ground_state": {"method": "r²SCAN+rVV10", "program": "dft", "energy_above_hull_meV_per_atom": 261, "magnetic_order": "none"}, "notes_on_the_results": {"notes": ["By Löwdin's projections, N1's p orbital along the axis of Vzz holds 1.42 electrons, and the two across it 1.15 each on average; N2's p orbital along the axis of Vzz holds 1.51 electrons, and the two across it 1.12 each on average; N3's p orbital along the axis of Vzz holds 1.46 electrons, and the two across it 1.07 each on average. These counts move charge from anions to cations, so they compare only between sites with like neighbours, and to about 0.03 electron. In our tests such counts followed large changes of a gradient, but not always those of about 10%.", "Where the asymmetry is near 1, Vzz's sign and axis say little."]}, "run_times": {"this_property": ["r²SCAN+rVV10 single point with electric field gradients (50 atoms, 96 k-points): 16 s on 16 vCPUs (AMD EPYC).", "r²SCAN+rVV10 single point (50 atoms, 96 k-points): 34 s on 16 vCPUs (AMD EPYC).", "Together these used 13 vCPU-minutes."]}}